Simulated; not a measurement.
{"series": "Capture at the (0/-1) level of interstitials in polar orthorhombic HfO₂", "what_changes": "the atom that is put in", "about": "These values are gathered from the members' own records, and the series may have further members that aren't given here. A pair of members is compared in the methods that have both. The methods disagree on it if two put it in opposite orders, each by more than any stated margin, and it's otherwise too close to tell if one is within that margin. Signs are counted likewise. A percentage is null where the mean size is within the margin. Agreement between methods doesn't show that they're right.", "quantities": [{"quantity": "the level above the valence band, in eV", "methods_and_checks": ["DFT, in supercells of 120 to 224 sites, with the screened hybrid HSE06, r²SCAN with 1/ε∞ of exact exchange (DD-r²SCAN), the middle-range hybrid HISS and plain r²SCAN. Each has its own band edges and its own curves, along the line between the two charges' minima. A small v is a vacancy. HSE06's levels passed their lab check, missing 55 measured ones, mostly in Si, Ge and GaN, by 0.13 eV on average (10% of the gap), while HISS's and r²SCAN's failed it. HSE06's differences within a host missed by 0.14 eV, nearly their own mean size, its only three in oxides were about 0.4 eV too shallow, and no gate oxide or silicon nitride was checked."], "members": [{"member": "H_i", "note": "0 is never the stable charge. Its own record has further notes.", "HSE06": 2.58, "DD-r²SCAN": 3.02, "HISS": 3.15, "r²SCAN": 1.87}, {"member": "O_i", "note": "-1 is never the stable charge. Its own record has further notes.", "HSE06": 2.9, "DD-r²SCAN": 3.16, "HISS": 3.57, "r²SCAN": 1.86}], "agreement": {"margin": 0.03, "all methods": {"on_each_member's_sign": {"agree": 2, "disagree": 0}, "on_each_pair's_order": {"agree": 0, "disagree": 0, "too_close_to_tell": 1}}, "DD-r²SCAN against HSE06": {"on_each_member's_sign": {"agree": 2, "disagree": 0}, "on_each_pair's_order": {"agree": 1, "disagree": 0}, "mean_difference": 0.35, "mean_absolute_difference_as_percent_of_the_mean_size": 12.8, "mean_absolute_difference_in_changes_between_members_as_percent_of_their_mean_size": 56.2}, "HISS against HSE06": {"on_each_member's_sign": {"agree": 2, "disagree": 0}, "on_each_pair's_order": {"agree": 1, "disagree": 0}, "mean_difference": 0.62, "mean_absolute_difference_as_percent_of_the_mean_size": 22.6, "mean_absolute_difference_in_changes_between_members_as_percent_of_their_mean_size": 31.3}, "r²SCAN against HSE06": {"on_each_member's_sign": {"agree": 2, "disagree": 0}, "on_each_pair's_order": {"agree": 0, "disagree": 0, "too_close_to_tell": 1}, "mean_difference": -0.875, "mean_absolute_difference_as_percent_of_the_mean_size": 31.9, "mean_absolute_difference_in_changes_between_members_as_percent_of_their_mean_size": 103.1}}}, {"quantity": "the mean of the two charges' relaxation energies, in eV", "methods_and_checks": ["DFT, in supercells of 120 to 224 sites, with the screened hybrid HSE06, r²SCAN with 1/ε∞ of exact exchange (DD-r²SCAN), the middle-range hybrid HISS and plain r²SCAN. Each has its own band edges and its own curves, along the line between the two charges' minima. A small v is a vacancy. These missed their lab check: 20 in HSE06, mostly in GaN, were too large by 0.17 eV on average (53% of their mean), as an offset and not a factor, though changes within a host were good to 28%."], "members": [{"member": "H_i", "note": "0 is never the stable charge. Its own record has further notes.", "HSE06": 2.16, "DD-r²SCAN": 2.2, "HISS": 2.31, "r²SCAN": 1.96}, {"member": "O_i", "note": "-1 is never the stable charge. Its own record has further notes. HSE06's, DD-r²SCAN's, HISS's and r²SCAN's rest on an extended curve.", "HSE06": 3.44, "DD-r²SCAN": 3.56, "HISS": 3.97, "r²SCAN": 2.86}], "agreement": {"margin": 0.03, "all methods": {"on_each_member's_sign": {"agree": 2, "disagree": 0}, "on_each_pair's_order": {"agree": 1, "disagree": 0}}, "DD-r²SCAN against HSE06": {"on_each_member's_sign": {"agree": 2, "disagree": 0}, "on_each_pair's_order": {"agree": 1, "disagree": 0}, "mean_difference": 0.08, "mean_absolute_difference_as_percent_of_the_mean_size": 2.9, "mean_absolute_difference_in_changes_between_members_as_percent_of_their_mean_size": 6.3}, "HISS against HSE06": {"on_each_member's_sign": {"agree": 2, "disagree": 0}, "on_each_pair's_order": {"agree": 1, "disagree": 0}, "mean_difference": 0.34, "mean_absolute_difference_as_percent_of_the_mean_size": 12.1, "mean_absolute_difference_in_changes_between_members_as_percent_of_their_mean_size": 29.7}, "r²SCAN against HSE06": {"on_each_member's_sign": {"agree": 2, "disagree": 0}, "on_each_pair's_order": {"agree": 1, "disagree": 0}, "mean_difference": -0.39, "mean_absolute_difference_as_percent_of_the_mean_size": 13.9, "mean_absolute_difference_in_changes_between_members_as_percent_of_their_mean_size": 29.7}}}, {"quantity": "the classical barrier to capturing an electron, in eV, where the level is in the gap and the curves give one under 2.5", "methods_and_checks": ["DFT, in supercells of 120 to 224 sites, with the screened hybrid HSE06, r²SCAN with 1/ε∞ of exact exchange (DD-r²SCAN), the middle-range hybrid HISS and plain r²SCAN. Each has its own band edges and its own curves, along the line between the two charges' minima. A small v is a vacancy. These missed their lab check: half of 16 in HSE06 were 0.12 to 2.3 eV where the measured activation energy is under 0.09, so a high one doesn't show that the real capture is slow."], "members": [{"member": "H_i", "note": "0 is never the stable charge. Its own record has further notes. HSE06's, DD-r²SCAN's and r²SCAN's rest on an extended curve.", "HSE06": 0.08, "r²SCAN": 0.07}, {"member": "O_i", "note": "-1 is never the stable charge. Its own record has further notes. HSE06's, DD-r²SCAN's, HISS's and r²SCAN's rest on an extended curve.", "HSE06": 0.05, "DD-r²SCAN": 0.01, "HISS": 0.08, "r²SCAN": 0.02}]}, {"quantity": "the classical barrier to capturing a hole, in eV, where the level is in the gap and the curves give one under 2.5", "methods_and_checks": ["DFT, in supercells of 120 to 224 sites, with the screened hybrid HSE06, r²SCAN with 1/ε∞ of exact exchange (DD-r²SCAN), the middle-range hybrid HISS and plain r²SCAN. Each has its own band edges and its own curves, along the line between the two charges' minima. A small v is a vacancy. These missed their lab check: half of 16 in HSE06 were 0.12 to 2.3 eV where the measured activation energy is under 0.09, so a high one doesn't show that the real capture is slow."], "members": [{"member": "H_i", "note": "0 is never the stable charge. Its own record has further notes. DD-r²SCAN's, HISS's and r²SCAN's rest on an extended curve.", "r²SCAN": 0.01}, {"member": "O_i", "note": "-1 is never the stable charge. Its own record has further notes.", "HSE06": 0.0, "DD-r²SCAN": 0.01, "HISS": 0.0, "r²SCAN": 0.02}]}]}